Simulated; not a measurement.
{"formula": "FeHfSbO6", "space_group": "P4_2nm", "property": "Bader charges", "method": {"name": "r²SCAN+U (U = 2.5 eV on Fe), with Bader's analysis of the density", "program": "our DFT code", "known_error": "In our tests on over 100 crystals, our DFT code's and VASP's mean charges of an element differed by 0.01 e in the median, and by about 0.3 e at most, in perchlorates, where our DFT code's match a calculation with all the electrons."}, "notes": ["A Bader charge is not an oxidation state: in a salt it's usually smaller, and in an alloy it also counts how the atoms share the space.", "Our own script averages the atoms' charges, and gives any maximum of the density on a bond between two like atoms of a non-metal or metalloid to those atoms.", "The values leave out spin–orbit coupling.", "The remaining notes are on the crystal's structure and ground state.", "In our tests on oxides, the gap in r²SCAN with a U missed measured ones by 0.5 eV on average, and was about as often too wide as too narrow.", "r²SCAN+U can choose the wrong magnetic order, or give one to a crystal that really has none."], "values": {"mean_charges_e": {"Fe": 2.0, "Hf": 2.76, "Sb": 3.11, "O": -1.31}, "mean_basin_volumes_Å3": {"Fe": 7.8, "Hf": 9.9, "Sb": 8.9, "O": 13.0}}, "structure": {"cell": {"a": 4.722, "c": 9.38}, "sites": [["Fe", "2a", 0, 0, 0], ["Hf", "2a", 0, 0, 0.3309], ["Sb", "2a", 0, 0, 0.6662], ["O", "4c", 0.1892, 0.1892, 0.8293], ["O", "4c", 0.1957, 0.1957, 0.5063], ["O", "4c", 0.2018, 0.2018, 0.1645]], "relaxed_in": "r²SCAN+U (U = 2.5 eV on Fe)", "starting_structure": "a guess, made by putting other elements into another crystal's structure, and relaxing or resizing it with learned potentials"}, "ground_state": {"method": "r²SCAN+U", "program": "our DFT code", "energy_above_hull_meV_per_atom": 25, "magnetic_order": "antiferromagnetic"}, "run_times": {"this_property": ["Our DFT code, r²SCAN+U single point with Bader charges (36 atoms, 96 k-points, spin-polarised): 1.9 min on 16 vCPUs (AMD EPYC)."]}}